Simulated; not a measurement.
{"formula": "Na4PmTm3Te8", "space_group": "R-3m", "property": "band gap", "method": {"name": "HSE06, without phonons or spin–orbit coupling, but for the values that name the coupling", "program": "our DFT code", "known_error": "In our tests on six semiconductors with 4f electrons in the core, HSE06's gap was narrower than the measured one, mostly an edge of absorption, by 0.35 eV on average and by up to 0.6."}, "notes": ["Whether the gap is direct is left open, since the calculated cell is nearly 4 copies of a smaller one, whose bands it folds together.", "Real 4f levels can lie within the gap, and absorb light below it.", "The remaining notes are on the crystal's structure and ground state.", "Pm and Tm are calculated as trivalent, with their 4f electrons held in the core, so those moments and levels are left out. Their PAW files are pslibrary's, regenerated with an added f projector that was set by agreement with VASP.", "Tm's empty 4f level may really lie below the conduction band, and narrow the gap.", "The ground state's values with spin–orbit coupling are our DFT code's without it, plus the changes that VASP finds in r²SCAN, since our DFT code can't add it with our PAW files that hold 4f electrons in the core."], "caution": "The crystal's structure or ground state is in some doubt; see the notes after the results.", "values": {"band_gap_eV": 1.78, "gap_type": null, "least_direct_gap_eV": null, "band_gap_with_spin_orbit_eV": 1.47}, "structure": {"cell": {"a": 8.754, "c": 22.28}, "sites": [["Na", "3a", 0, 0, 0], ["Na", "9e", 0.5, 0, 0], ["Pm", "3b", 0, 0, 0.5], ["Tm", "9d", 0.5, 0, 0.5], ["Te", "6c", 0, 0, 0.2436], ["Te", "18h", 0.1627, 0.8373, 0.0882]], "relaxed_in": "r²SCAN+rVV10", "starting_structure": "a calculated one from the Alexandria database"}, "ground_state": {"method": "r²SCAN+rVV10", "program": "our DFT code", "energy_above_hull_meV_per_atom": 4, "band_gap_eV": 1.44, "band_gap_with_spin_orbit_eV": 1.14, "magnetic_order_without_4f_moments": "none"}, "notes_on_the_results": {"notes": ["The gap with spin–orbit coupling is HSE06's, less the 0.31 eV that the coupling takes from the gap in VASP's r²SCAN on this structure. That is only an estimate, and may be too wide, since VASP's band edges weren't searched for. The coupling can't be added in our DFT code, since our PAW files with 4f electrons in the core are only scalar-relativistic.", "The remaining notes are on the crystal's structure and ground state.", "The ground state's band edges weren't searched for again with spin–orbit coupling, so its gap with that may be too wide."]}, "run_times": {"this_property": ["Our DFT code, HSE06 single point with band energies (16 atoms, 3×3×3 k-mesh, bands at 2 k-points): 1.7 min on 16 vCPUs (AMD EPYC)."]}}